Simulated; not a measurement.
{"material": "amorphous SiO₂/largely crystalline HfO₂ with an oxide layer of Li, at 3.6×10¹⁴ cations/cm²", "family": "thinner and thicker dipole layers between amorphous silica and largely crystalline hafnia", "design": {"dopant": "Li", "codopant": null, "share": 50, "cations": 4}, "added_cations_1e14_per_cm2": {"Li": 3.63}, "method": "Learned potentials made this structure. NEP89 quenched the two films, and PET-MAD relaxed them, and then, with every mass set to 25 u, melted the middle of the stack at 5000 K, held it at 3200 K for 4.5 ps, cooled it to 1400 K in 9 ps and then to 100 K, and relaxed it. r²SCAN at 500 eV (PAW, Γ point, dipole correction) then relaxed it for up to 12 steps, towards 0.12 eV/Å. Atoms tagged 0 stayed where the potentials put them, and those tagged 2 moved as one body. The undoped stacks' and crystalline oxides' values were calculated beforehand in the DFT code, with the same PAW files. A threshold shift is the vacuum step of a blank, which is the same stack with a layer of HfO₂, less this stack's. The blank's layer has as many cations as this one. What HSE06 adds to the blank is taken from a blank with eight. No cell was tested for whether bonds still join the silica to the hafnia.", "check_against_measurements": "At this dose the method failed its check. With La, Al and Y, mean shifts from the blank were 0.165 V off, where predicting no shift gives 0.166, though the three came out in the measured order. From the stack with no layer, which wasn't the check's zero, they were 0.05 V off. The measured values were interpolated or scaled from other doses, and the other elements and quantities are unchecked at this one. No measured shift was compared for Li.", "limits": "There is no silicon channel, gate metal or fixed charge, and the layer was put at the interface by hand. The potentials have no explicit long-range electrostatics. PET-MAD's energies favour large dipoles more than r²SCAN's do, so it probably exaggerates differences between layers. The slab's free faces can set its gap. The melt's height is fixed by an assumed volume for each oxide, which the added thickness mostly repeats.", "note": "This is one small glass. Its step scatters from glass to glass by 0.6 to 1.2 V, depending on the layer, so only the mean of many is a prediction. A state's shares are as the DFT code divides it among the atoms, and another division would give other shares.", "zero_of_the_shifts": "The blank only adds HfO₂ to HfO₂, which should shift nothing, yet its vacuum step lies 0.21 ± 0.05 V from that of the stack with no layer, for an unknown cause. So the zero of these shifts is unsure by about that much, and those from the blank were mostly more negative than the measured ones.", "threshold_shift_of_all_cells_V": {"mean": -0.721, "standard_error": 0.085, "cells": 127, "mean_from_the_stack_with_no_layer": -0.509}, "r2SCAN": {"vacuum_step_hafnia_less_silica_eV": -0.344, "slab_gap_eV": 4.42, "highest_filled_state_shares": {"O": 0.94, "Si": 0.0, "Hf": 0.05, "Li": 0.0}, "lowest_empty_state_shares": {"O": 0.41, "Si": 0.01, "Hf": 0.57, "Li": 0.01}, "threshold_shift_V": -0.579, "largest_force_left_eV_per_angstrom": 0.045, "dopants": {"Li": {"effective_coordination_number": 3.48, "oxygen_bond_angstrom": 1.944, "share_of_its_oxygens_on_Si": 0.5, "share_of_its_oxygens_on_Hf": 0.86}}, "Si_O_Si_bridges": 44, "oxygens_on_one_Si": 8, "O_O_bonds": 0}, "structure_from_the_learned_potentials": {"cell_angstrom": [10.5, 10.5, 27.0], "elements": "O O Si Si Si O O O Si O O Si O O Si O Si O Si Si O O O O O Si O Si O O O O Si O Si Si O O Si O O O O Si O O O O O O Si O O Si O O O O O O Si O Si O Si Si O O O Si Si O O O O O O O Hf O O Hf O Hf O Hf Hf O Hf O Hf Hf O O Hf O O O Hf O O O O O O Hf O O Hf O O Hf O O Hf O Hf O Hf O Hf Hf Hf O Hf O Hf O O O Hf O O O O O O O O O Hf O O Hf Li Li Li O O Li", "tags": "111000111001100110111010000111100000001000100111101011110011111010111000221111211121221112211211222122211221112111112111122122111212121122111112111111", "positions_angstrom": [[4.438, 9.744, 12.497], [9.508, 0.769, 10.594], [0.706, 6.136, 11.143], [5.177, 0.056, 6.813], [10.236, 8.836, 7.199], [8.065, 0.122, 8.512], [3.232, 3.509, 12.137], [2.236, 8.985, 11.447], [5.614, 0.356, 12.504], [1.141, 4.42, 7.593], [4.697, 5.555, 5.633], [1.753, 3.131, 11.475], [9.077, 1.639, 13.266], [2.021, 5.082, 5.228], [1.091, 3.98, 6.026], [4.619, 8.741, 10.114], [4.166, 6.906, 13.702], [6.965, 6.523, 6.776], [9.042, 9.986, 9.666], [4.606, 4.028, 9.101], [1.229, 6.279, 9.574], [5.476, 10.496, 8.376], [7.93, 6.752, 9.174], [4.266, 1.364, 6.414], [8.49, 2.088, 6.783], [3.159, 6.142, 5.758], [2.283, 10.496, 5.443], [5.056, 10.289, 9.878], [0.973, 4.539, 11.529], [1.883, 2.584, 9.982], [5.332, 3.711, 10.514], [9.384, 10.019, 6.403], [2.674, 8.983, 5.956], [4.204, 9.258, 6.534], [2.622, 1.268, 6.426], [8.585, 3.684, 6.44], [8.774, 4.814, 7.62], [2.877, 6.382, 7.346], [2.948, 1.687, 9.198], [6.706, 0.15, 6.207], [2.934, 7.616, 5.074], [1.292, 8.655, 6.788], [10.282, 10.011, 12.606], [8.154, 0.487, 6.934], [1.854, 2.555, 5.848], [8.371, 8.821, 10.657], [3.272, 4.893, 9.358], [6.59, 10.408, 13.691], [4.079, 2.625, 8.544], [9.471, 7.399, 7.006], [4.904, 3.41, 12.049], [7.084, 4.106, 5.849], [7.285, 6.559, 11.885], [10.077, 1.031, 12.12], [6.188, 0.257, 10.956], [3.277, 8.145, 14.291], [10.009, 3.853, 5.593], [5.543, 4.683, 7.996], [4.012, 7.081, 12.074], [9.654, 6.481, 11.089], [8.265, 7.166, 10.703], [5.764, 6.92, 13.966], [3.778, 8.61, 11.5], [2.164, 1.002, 7.986], [6.732, 5.8, 13.258], [2.068, 5.464, 8.409], [0.882, 2.004, 12.212], [3.71, 0.68, 10.186], [5.75, 4.513, 12.886], [8.352, 6.4, 7.639], [6.032, 5.204, 6.523], [10.206, 9.215, 8.78], [9.371, 3.32, 20.281], [1.865, 10.181, 19.662], [9.907, 1.735, 18.405], [4.566, 1.026, 15.527], [8.487, 10.092, 15.339], [1.979, 6.702, 16.173], [3.308, 8.581, 20.111], [7.568, 7.207, 16.587], [7.45, 4.626, 18.031], [9.233, 8.351, 16.063], [9.95, 8.665, 21.926], [5.691, 3.611, 18.716], [1.896, 1.586, 21.587], [3.077, 1.544, 19.924], [9.109, 1.67, 15.273], [5.002, 5.687, 19.042], [8.419, 5.129, 16.346], [4.125, 3.363, 20.077], [8.682, 1.402, 20.076], [0.614, 0.091, 18.015], [0.037, 8.288, 14.597], [6.806, 4.737, 20.821], [5.931, 0.225, 19.092], [2.079, 3.279, 15.981], [9.762, 7.015, 20.04], [7.208, 7.728, 21.852], [5.933, 6.601, 20.9], [2.096, 0.228, 14.088], [9.876, 10.156, 19.786], [1.5, 3.537, 19.787], [1.977, 8.632, 21.741], [6.927, 2.094, 19.424], [3.496, 5.509, 14.209], [0.622, 6.907, 21.501], [1.719, 6.796, 19.802], [2.022, 1.684, 18.097], [5.934, 7.304, 17.832], [2.29, 4.992, 18.01], [1.888, 5.012, 21.81], [6.356, 0.049, 15.797], [1.274, 6.814, 12.501], [5.22, 1.945, 12.659], [2.565, 1.199, 15.703], [7.187, 10.137, 17.663], [8.715, 5.224, 20.042], [4.588, 6.594, 16.522], [0.721, 3.279, 17.697], [5.176, 9.033, 16.787], [0.896, 6.648, 17.876], [3.019, 5.157, 20.102], [0.508, 3.369, 21.482], [2.936, 7.997, 18.272], [8.378, 8.524, 20.447], [9.892, 1.404, 21.769], [3.327, 8.337, 16.355], [9.636, 3.492, 16.122], [9.966, 6.371, 16.231], [7.375, 10.318, 20.445], [3.364, 4.96, 16.229], [9.912, 5.195, 21.822], [0.328, 1.044, 16.142], [5.392, 8.372, 19.664], [7.434, 6.984, 19.367], [10.161, 5.023, 18.348], [3.938, 6.748, 21.162], [4.303, 0.005, 20.349], [7.215, 1.893, 15.834], [10.464, 8.612, 17.607], [1.389, 9.06, 13.275], [4.73, 1.642, 18.385], [4.917, 3.89, 16.83], [0.684, 10.254, 21.375], [5.547, 2.695, 15.557], [2.535, 5.338, 12.649], [8.417, 9.912, 13.361], [7.765, 5.284, 14.397], [2.275, 9.999, 16.756], [0.702, 6.536, 14.678]]}, "structure_after_r2SCAN": {"cell_angstrom": [10.5, 10.5, 27.0], "elements": "O O Si Si Si O O O Si O O Si O O Si O Si O Si Si O O O O O Si O Si O O O O Si O Si Si O O Si O O O O Si O O O O O O Si O O Si O O O O O O Si O Si O Si Si O O O Si Si O O O O O O O Hf O O Hf O Hf O Hf Hf O Hf O Hf Hf O O Hf O O O Hf O O O O O O Hf O O Hf O O Hf O O Hf O Hf O Hf O Hf Hf Hf O Hf O Hf O O O Hf O O O O O O O O O Hf O O Hf Li Li Li O O Li", "tags": "111000111001100110111010000111100000001000100111101011110011111010111000221111211121221112211211222122211221112111112111122122111212121122111112111111", "positions_angstrom": [[4.416, 9.695, 12.431], [9.502, 0.773, 10.557], [0.693, 6.122, 11.112], [5.177, 0.056, 6.813], [10.236, 8.836, 7.199], [8.065, 0.122, 8.512], [3.222, 3.461, 12.106], [2.214, 8.941, 11.374], [5.594, 0.303, 12.467], [1.141, 4.42, 7.593], [4.697, 5.555, 5.633], [1.734, 3.109, 11.456], [9.027, 1.613, 13.206], [2.021, 5.082, 5.228], [1.091, 3.98, 6.026], [4.585, 8.725, 10.047], [4.149, 6.853, 13.619], [6.965, 6.523, 6.776], [9.036, 9.978, 9.66], [4.594, 4.024, 9.088], [1.209, 6.277, 9.546], [5.476, 10.496, 8.376], [7.921, 6.754, 9.16], [4.266, 1.364, 6.414], [8.49, 2.088, 6.783], [3.159, 6.142, 5.758], [2.283, 10.496, 5.443], [5.039, 10.272, 9.867], [0.971, 4.524, 11.483], [1.858, 2.572, 9.961], [5.319, 3.651, 10.482], [9.384, 10.019, 6.403], [2.674, 8.983, 5.956], [4.204, 9.258, 6.534], [2.622, 1.268, 6.426], [8.585, 3.684, 6.44], [8.774, 4.814, 7.62], [2.877, 6.382, 7.346], [2.943, 1.693, 9.193], [6.706, 0.15, 6.207], [2.934, 7.616, 5.074], [1.292, 8.655, 6.788], [10.278, 10.004, 12.552], [8.154, 0.487, 6.934], [1.854, 2.555, 5.848], [8.365, 8.813, 10.644], [3.27, 4.9, 9.363], [6.581, 10.328, 13.63], [4.037, 2.646, 8.5], [9.471, 7.399, 7.006], [4.892, 3.354, 12.017], [7.084, 4.106, 5.849], [7.266, 6.531, 11.839], [10.055, 1.023, 12.086], [6.187, 0.217, 10.929], [3.262, 8.096, 14.197], [10.009, 3.853, 5.593], [5.543, 4.683, 7.996], [4.009, 7.029, 11.988], [9.644, 6.474, 11.069], [8.256, 7.16, 10.688], [5.744, 6.874, 13.895], [3.754, 8.562, 11.433], [2.164, 1.002, 7.986], [6.716, 5.752, 13.2], [2.068, 5.464, 8.409], [0.852, 2.002, 12.204], [3.718, 0.698, 10.178], [5.738, 4.465, 12.837], [8.352, 6.4, 7.639], [6.032, 5.204, 6.523], [10.206, 9.215, 8.78], [9.34, 3.257, 20.171], [1.834, 10.117, 19.552], [9.881, 1.671, 18.294], [4.553, 0.964, 15.424], [8.475, 10.033, 15.267], [1.952, 6.654, 16.061], [3.277, 8.518, 20.001], [7.545, 7.124, 16.499], [7.436, 4.541, 17.945], [9.202, 8.266, 15.96], [9.919, 8.601, 21.816], [5.672, 3.542, 18.623], [1.865, 1.522, 21.477], [3.046, 1.481, 19.814], [9.084, 1.61, 15.213], [4.981, 5.629, 18.937], [8.412, 5.066, 16.277], [4.094, 3.299, 19.967], [8.652, 1.338, 19.966], [0.589, 0.021, 17.907], [0.004, 8.24, 14.49], [6.776, 4.673, 20.712], [5.9, 0.153, 19.005], [2.058, 3.224, 15.866], [9.731, 6.951, 19.93], [7.178, 7.664, 21.742], [5.902, 6.537, 20.79], [2.097, 0.18, 14.019], [9.845, 10.092, 19.676], [1.47, 3.473, 19.678], [1.946, 8.569, 21.631], [6.886, 2.024, 19.333], [3.481, 5.457, 14.115], [0.591, 6.844, 21.391], [1.688, 6.733, 19.692], [2.002, 1.628, 17.98], [5.903, 7.248, 17.731], [2.257, 4.939, 17.896], [1.857, 4.948, 21.7], [6.34, -0.018, 15.721], [1.278, 6.784, 12.464], [5.215, 1.896, 12.63], [2.563, 1.153, 15.633], [7.165, 10.03, 17.586], [8.685, 5.161, 19.932], [4.547, 6.541, 16.43], [0.69, 3.211, 17.581], [5.149, 8.968, 16.67], [0.867, 6.581, 17.768], [2.988, 5.094, 19.992], [0.477, 3.306, 21.372], [2.91, 7.941, 18.169], [8.347, 8.46, 20.337], [9.861, 1.34, 21.659], [3.293, 8.285, 16.26], [9.609, 3.428, 16.026], [9.951, 6.308, 16.112], [7.344, 10.254, 20.335], [3.342, 4.901, 16.133], [9.881, 5.131, 21.712], [0.313, 1.008, 16.053], [5.362, 8.309, 19.554], [7.405, 6.927, 19.256], [10.119, 4.96, 18.221], [3.907, 6.684, 21.052], [4.273, -0.058, 20.239], [7.19, 1.82, 15.788], [10.432, 8.551, 17.492], [1.374, 9.024, 13.21], [4.708, 1.57, 18.264], [4.895, 3.834, 16.73], [0.653, 10.19, 21.265], [5.529, 2.618, 15.492], [2.528, 5.306, 12.564], [8.411, 9.862, 13.301], [7.762, 5.237, 14.319], [2.246, 9.941, 16.659], [0.678, 6.486, 14.568]]}, "run_times": ["melt and quench of 2 cells with the learned potential PET-MAD, 64 runs (150 atoms): 2,123 to 4,184 s each on 4 vCPUs (AMD EPYC, Intel Xeon).", "r²SCAN relaxation, 127 runs (150 atoms): 63 to 584 s each on 16 vCPUs (AMD EPYC, Intel Xeon).", "HSE06 single point, 4 runs (150 atoms): 293 to 664 s each on 16 vCPUs (AMD EPYC)."]}